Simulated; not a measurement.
{"formula": "AgAsS2", "space_group": "P2_1", "property": "refractive index and optical absorption", "method": {"name": "r²SCAN by independent particles, moved to HSE06's gap, without excitons, local fields, phonons or spin–orbit coupling", "program": "dft", "known_error": "In our tests on 54 crystals with direct gaps over 1.2 eV, it missed the refractive index measured below the gap by 3% on average, while Abbe numbers were about a quarter too high, and absorption near the edge was often only half the measured."}, "notes": ["The onsets share the error of HSE06's gap. In our tests on 80 compounds of Cu or Ag, HSE06 missed the measured gap by 0.35 eV on average, and was usually too narrow.", "Coordinates of k are in the reciprocal axes of the conventional cell.", "The remaining notes are on the crystal's structure and ground state.", "r²SCAN puts Cu's and Ag's filled d levels too high, so such a compound's gap is typically 0.6 to 1.1 eV too narrow, and can close."], "caution": "Some of these results are doubtful; see the notes after them.", "values": {"refractive_index_at_long_wavelengths": 2.9, "electronic_permittivity": 8.4, "refractive_index_at_589_nm": 3.34, "refractive_index_at_589_nm_by_polarisation": {"along b": 3.11, "at 27° from c": 3.19, "at 25° from a": 3.7}, "birefringence_at_long_wavelengths": 0.335, "birefringence_at_589_nm": 0.586, "abbe_number": null, "onset_of_direct_absorption_at_1_per_μm_eV": 2.05, "onset_above_band_gap_eV": 0.32, "onset_of_direct_absorption_at_10_per_μm_eV": 2.57, "direct_absorption_at_589_nm_per_μm": 1.2, "efficiency_of_an_ideal_solar_cell_0.5_μm_thick_by_direct_absorption_percent": 17.3}, "measured": ["Measured on AgAsS2 (smithite, C2/c): refractive index 3.27 (at 589 nm, single value for biaxial crystal).", "Measured on AgAsS2 (trechmannite, R-3): refractive index 2.6 (single crystal, at 589 nm, in the basal plane).", "Measured on AgAsS2 (smithite, C2/c): refractive index 3.27 (at 589 nm, uncertainty 0.09, strongly birefringent).", "Measured on AgAsS2 (trechmannite, R-3): size of the birefringence 0.05 (at 589 nm)."], "structure": {"cell": {"a": 5.248, "b": 4.359, "c": 7.577, "beta": 91.95}, "sites": [["Ag", "2a", 0.1497, 0, 0.1036], ["As", "2a", 0.2792, -0.0091, 0.6134], ["S", "2a", 0.2989, 0.636, 0.3797], ["S", "2a", 0.3037, 0.6821, 0.8473]], "relaxed_in": "r²SCAN", "starting_structure": "a calculated one from the Alexandria database"}, "ground_state": {"method": "r²SCAN", "program": "dft", "energy_above_hull_meV_per_atom": 30, "magnetic_order": "none"}, "notes_on_the_results": {"notes": ["Every transition is moved up by 0.47 eV, which makes the least direct gap 1.96 eV, as in HSE06. The band gap in HSE06 is 1.73 eV, and without phonons nothing is absorbed between the two.", "The transition across r²SCAN's least direct gap, at the zone-boundary point k = (0.5, 0, −0.5), is weak: its Kane energy 2|p|²/m is 0.12 eV, as a mean over polarisations. The first transition at that point whose mean Kane energy is 1 eV or more lies 0.72 eV higher.", "Some polarisation reaches 1 per μm at 1.99 eV, and at 2.27 eV all of them do, a spread of 0.28 eV. The first polarisation lies along b and the last at 13° from c, 90° apart.", "Up to 9 eV, the mean ε₂, smoothed by 0.1 eV, has peaks of 11 at 4.6 eV and 7.9 at 7.1 eV.", "Light of 589 nm lies above the direct gap, so the index there is the real part of a complex one, which we haven't tested and which can change fast with the wavelength. The mean index rises by 0.6004 from 656 to 486 nm, for an Abbe number of 3.9, which doesn't count, since the crystal absorbs at or near those wavelengths.", "Sunlight (AM1.5G) offers 21.7 mA/cm² above the band gap of 1.73 eV, of which a film 500 nm thick on a mirror, with no reflection at its front, absorbs 13.3 by direct transitions. With only the radiative loss of a perfect absorber with that gap, a film's efficiency would be 17.3%.", "The remaining notes are on the crystal's structure and ground state.", "The crystal lies 30 meV per atom above another structure of this formula, a measured one (COD 9008166) in space group R-3."]}, "run_times": {"this_property": ["HSE06 single point with band energies (8 atoms, 90 k-points, bands at 6 k-points): 35 s on 16 vCPUs (Intel Xeon).", "r²SCAN single point with independent-particle optics (8 atoms, 96 k-points, 48-point k-mesh for the optics, 80 bands, k·p interpolation between the k-points): 23 s on 4 vCPUs (AMD EPYC).", "r²SCAN single point with independent-particle optics (8 atoms, 96 k-points, 1 k-point for the optics, 13 empty bands): 30 s on 4 vCPUs (Intel Xeon).", "Together these used 13 vCPU-minutes."]}}